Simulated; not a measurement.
{"material": "amorphous B₅₂P₂₂Al₁₈Li₈ oxide", "family": "silicate glasses and oxynitrides", "design": {"base": "B", "second": "P", "second_percent": 22, "third": "Al", "third_percent": 18, "fourth": "Li", "fourth_percent": 8, "nitrogen": 0}, "nominal_atomic_percent": {"Al": 6.82, "B": 19.7, "Li": 3.03, "O": 62.12, "P": 8.33}, "method": "One cell of this glass, which learned potentials quenched from the melt and DFT then relaxed. One cell's values scatter about the glass's. Springs kept the hot anions from pairing. So fast a quench leaves more disorder than a real glass has, and the composition may really crystallise or unmix. VASP then calculated the cells in r²SCAN+rVV10 at one k-point, without spin. A cell counts as relaxed if no force is over 0.15 eV/Å. A learned potential proposes how the ions follow a strain or a field, and directions in which it slides are pinned. That can leave one cell's modulus a fifth too high. The moduli are Voigt's averages, an upper bound. Neighbours are counted within 1.32 times the cation's usual distance to its three nearest anions, and their means are over the cations. The mean bond length averages each kind of bond's median. The formation energy is from the elements' crystals and molecules, whose runs had their own cutoff and k-meshes, with no correction. The electrons' responses are plain r²SCAN's. The spectrum is of independent electrons on a finer mesh, with the empty bands raised by HSE06's shift. Tauc's line is fitted where α is 30,000 to 200,000 per cm, and no gap is given where it ends well below the cells' lowest transitions. The index is at 633 nm, from ε∞ in a finite field, with that spectrum's dispersion.", "check_against_measurements": {"summary": "Against measurements on dense films and bulk glasses of oxides and oxynitrides, this method's mean error, and its root-mean-square error in a change, were: density 1% low and 5% (45 cases); Young's modulus 18% low and 21% (29 cases); index 1% high and 3% (34 cases); dielectric constant κ 3% low and 37% (76 cases); Tauc gap 13% low and 23% (31 cases, and 1 with no value). Over amorphous materials of all sorts, they were 1% high and 2% for 50 bond lengths, and 1% high and 13% for 53 coordination numbers. No formation energy or thermal conductivity was compared.", "properties": {"density": {"bar": "met", "least_change_taken_as_resolved": "12%"}, "Young's modulus": {"bar": "missed, with an error in a change of 21% (23% among films), against a bar of 11% and 64% for predicting no change", "least_change_taken_as_resolved": "26%"}, "refractive index": {"bar": "missed, with an error in a change of 4.1% among films, against a bar of 3.5% and 19% for predicting no change", "least_change_taken_as_resolved": "7%"}, "dielectric constant κ": {"bar": "missed, with an error in a change of 37% (45% among films), against a bar of 15% and 90% for predicting no change", "least_change_taken_as_resolved": "57%"}, "Tauc gap": {"bar": "missed, with an error in a change of 23%, against a bar of 9% and 39% for predicting no change", "least_change_taken_as_resolved": "26%"}, "mean bond length": {"bar": "missed, with an error in a change of 2.7% among films, against a bar of 2% and 22% for predicting no change", "least_change_taken_as_resolved": "4%"}, "mean coordination number": {"bar": "missed, with an error in a change of 13% (15% among films), against a bar of 10% and 69% for predicting no change", "least_change_taken_as_resolved": "17%"}}}, "atoms_in_the_cell": {"Al": 7, "B": 20, "Li": 3, "O": 62, "P": 8}, "density_g_per_cm3": 2.236, "youngs_modulus_gpa": 54.649, "mean_coordination": 3.605, "mean_bond_length_angstrom": 1.554, "formation_energy_ev_per_atom": -2.617, "bulk_modulus_gpa": 34.237, "shear_modulus_gpa": 22.144, "failures": [], "structure_from_the_learned_potential": {"cubic_cell_side_angstrom": 10.672, "positions_angstrom": {"Al": [[9.75, 4.118, 9.405], [10.567, 6.608, 10.618], [4.363, 6.88, 8.203], [7.081, 2.939, 0.558], [0.293, 10.505, 6.595], [6.512, 9.18, 8.682], [4.45, 5.72, 3.063]], "B": [[3.681, 2.842, 5.881], [3.42, 1.34, 4.016], [6.198, 8.165, 6.433], [7.924, 9.466, 2.811], [2.473, 9.17, 8.155], [8.105, 0.651, 4.337], [4.212, 8.101, 4.86], [7.598, 7.367, 4.455], [6.046, 3.624, 6.203], [1.689, 4.517, 0.419], [3.899, 5.696, 0.143], [7.994, 10.06, 6.287], [5.042, 2.159, 2.324], [4.188, 10.178, 9.612], [5.862, 1.086, 9.417], [7.691, 5.656, 0.256], [0.278, 1.585, 8.62], [2.988, 4.831, 7.194], [9.645, 1.862, 1.394], [7.012, 3.073, 8.555]], "Li": [[0.532, 3.311, 6.562], [4.78, 7.838, 0.47], [1.833, 7.909, 6.406]], "O": [[1.656, 3.839, 1.642], [1.409, 9.468, 7.372], [4.72, 1.515, 3.457], [2.771, 3.582, 6.615], [3.306, 8.735, 1.258], [8.2, 3.532, 8.775], [6.892, 4.644, 0.532], [1.004, 9.495, 0.426], [9.292, 10.088, 6.523], [5.046, 9.121, 9.716], [4.529, 7.149, 3.995], [0.35, 1.466, 7.26], [7.131, 9.223, 6.957], [4.252, 6.041, 1.406], [0.102, 2.705, 9.295], [10.427, 3.667, 4.784], [7.231, 6.932, 0.702], [10.209, 0.671, 1.005], [3.036, 10.631, 3.649], [0.33, 6.996, 8.949], [5.883, 7.63, 7.752], [3.323, 1.626, 5.42], [8.768, 2.547, 0.687], [4.993, 8.679, 5.779], [7.921, 8.483, 3.736], [2.949, 10.088, 9.058], [4.638, 0.786, 9.905], [2.361, 2.217, 3.365], [6.68, 0.291, 8.75], [4.913, 3.392, 5.533], [1.922, 5.347, 7.914], [2.011, 1.177, 0.611], [0.472, 6.752, 6.413], [8.27, 3.821, 3.352], [0.864, 10.184, 4.893], [8.758, 1.818, 4.681], [1.339, 8.932, 2.841], [8.254, 0.088, 3.107], [0.464, 4.874, 10.614], [6.227, 3.137, 7.439], [6.324, 2.433, 9.657], [10.194, 4.898, 7.84], [7.115, 4.309, 5.536], [4.138, 5.496, 7.131], [2.857, 4.839, 10.509], [2.791, 8.517, 4.867], [8.923, 5.587, 10.322], [9.554, 7.888, 0.727], [7.868, 8.699, 9.722], [4.086, 3.061, 1.753], [7.353, 0.091, 5.29], [7.608, 9.258, 1.475], [3.158, 4.592, 3.497], [0.408, 0.387, 9.37], [1.299, 7.164, 1.025], [10.111, 2.332, 2.643], [5.993, 4.845, 3.334], [8.059, 6.134, 3.936], [6.241, 2.062, 1.763], [4.549, 6.341, 9.832], [6.927, 7.269, 5.582], [3.038, 7.961, 7.911]], "P": [[7.283, 4.806, 4.083], [8.11, 8.201, 0.441], [0.513, 6.064, 7.728], [2.012, 9.628, 4.094], [1.854, 8.54, 1.348], [9.509, 2.943, 3.91], [2.81, 3.422, 2.573], [0.861, 0.394, 0.188]]}}, "structure_relaxed_by_dft": {"cubic_cell_side_angstrom": 10.734, "positions_angstrom": {"Al": [[9.821, 4.158, 9.456], [10.646, 6.645, 10.681], [4.373, 6.938, 8.252], [7.133, 2.934, 0.566], [0.282, 10.552, 6.634], [6.54, 9.23, 8.719], [4.479, 5.756, 3.075]], "B": [[3.695, 2.871, 5.922], [3.433, 1.363, 4.036], [6.219, 8.223, 6.463], [7.98, 9.478, 2.821], [2.482, 9.238, 8.203], [8.141, 0.622, 4.339], [4.231, 8.151, 4.878], [7.628, 7.397, 4.489], [6.093, 3.624, 6.248], [1.72, 4.553, 0.418], [3.941, 5.757, 0.149], [8.037, 10.104, 6.309], [5.074, 2.163, 2.333], [4.216, 10.259, 9.654], [5.913, 1.093, 9.447], [7.767, 5.659, 0.267], [0.264, 1.591, 8.682], [3.0, 4.873, 7.238], [9.71, 1.873, 1.433], [7.094, 3.087, 8.603]], "Li": [[0.533, 3.31, 6.601], [4.773, 7.911, 0.46], [1.846, 7.962, 6.44]], "O": [[1.694, 3.84, 1.623], [1.412, 9.539, 7.425], [4.736, 1.528, 3.471], [2.784, 3.62, 6.654], [3.302, 8.798, 1.263], [8.264, 3.584, 8.845], [6.968, 4.643, 0.534], [1.013, 9.576, 0.453], [9.342, 10.152, 6.533], [5.074, 9.203, 9.772], [4.521, 7.175, 4.026], [0.331, 1.449, 7.32], [7.176, 9.269, 6.99], [4.31, 6.092, 1.413], [0.077, 2.722, 9.347], [10.43, 3.653, 4.847], [7.308, 6.943, 0.708], [10.329, 0.702, 1.055], [3.03, 10.711, 3.681], [0.348, 7.033, 9.013], [5.881, 7.707, 7.785], [3.328, 1.662, 5.438], [8.806, 2.511, 0.72], [5.02, 8.741, 5.787], [7.947, 8.496, 3.745], [2.967, 10.159, 9.11], [4.674, 0.815, 9.923], [2.38, 2.235, 3.36], [6.707, 0.282, 8.766], [4.942, 3.404, 5.605], [1.924, 5.392, 7.95], [2.048, 1.186, 0.585], [0.467, 6.807, 6.478], [8.295, 3.84, 3.393], [0.875, 10.232, 4.935], [8.755, 1.813, 4.671], [1.36, 9.007, 2.863], [8.325, 0.038, 3.12], [0.494, 4.91, 10.673], [6.32, 3.121, 7.475], [6.419, 2.421, 9.706], [10.264, 4.949, 7.905], [7.143, 4.325, 5.563], [4.147, 5.551, 7.183], [2.887, 4.909, 10.585], [2.805, 8.589, 4.885], [9.01, 5.6, 10.41], [9.608, 7.936, 0.672], [7.867, 8.725, 9.785], [4.115, 3.061, 1.747], [7.393, 0.057, 5.297], [7.67, 9.264, 1.481], [3.196, 4.606, 3.474], [0.406, 0.4, 9.458], [1.283, 7.241, 1.048], [10.147, 2.365, 2.685], [6.022, 4.886, 3.368], [8.093, 6.149, 3.995], [6.276, 2.072, 1.771], [4.568, 6.415, 9.887], [6.948, 7.317, 5.616], [3.054, 8.027, 7.962]], "P": [[7.311, 4.828, 4.116], [8.155, 8.225, 0.427], [0.52, 6.112, 7.785], [2.023, 9.697, 4.124], [1.851, 8.608, 1.366], [9.524, 2.948, 3.95], [2.84, 3.431, 2.563], [0.882, 0.41, 0.202]]}}, "run_times": ["melt and quench on the learned potential PET-MAD-S 1.6 (with VASP's single points, to correct its pressure), 6 runs (100 to 101 atoms): 9,404 to 10,081 s each on 4 vCPUs (AMD EPYC).", "r²SCAN+rVV10 relaxation in VASP, 6 runs (100 to 101 atoms): 235 to 655 s each on 16 vCPUs (AMD EPYC, Intel Xeon).", "r²SCAN response to a field in VASP, 4 runs (100 to 101 atoms): 767 to 1,923 s each on 16 vCPUs (AMD EPYC, Intel Xeon).", "r²SCAN+rVV10 force constants in VASP, 4 runs (100 to 101 atoms): 428 to 899 s each on 16 vCPUs (AMD EPYC, Intel Xeon).", "r²SCAN+rVV10 elastic constants in VASP, 6 runs (100 to 101 atoms): 605 to 1,315 s each on 16 vCPUs (AMD EPYC, Intel Xeon).", "HSE06 levels in VASP, 4 runs (100 to 101 atoms): 86 to 142 s each on 16 vCPUs (AMD EPYC).", "r²SCAN optical spectrum in VASP, 4 runs (100 to 101 atoms): 389 to 736 s each on 16 vCPUs (AMD EPYC, Intel Xeon).", "r²SCAN response to a field in VASP (again, by damped steps, as the Born charges had missed their sum rule) (100 atoms): 1,921 s on 16 vCPUs (AMD EPYC)."]}